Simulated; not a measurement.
{"formula": "TmYAg2Se4", "space_group": "Cmm2", "property": "Bader charges", "method": {"name": "r²SCAN, with Bader's analysis of the density", "program": "our DFT code", "known_error": "In our tests on ten compounds of lanthanides with 4f in the core, our DFT code's charge on the lanthanide was 0.03 to 0.08 e higher than VASP's, and no other element's differed by more."}, "notes": ["A Bader charge is not an oxidation state: in a salt it's usually smaller, and in an alloy it also counts how the atoms share the space.", "Our own script averages the atoms' charges, and gives any maximum of the density on a bond between two like atoms of a non-metal or metalloid to those atoms.", "The remaining notes are on the crystal's structure and ground state.", "Tm is calculated as trivalent, with its 4f electrons held in the core, so their moment and levels are left out. Its PAW file is pslibrary's, regenerated with an added f projector that was set by agreement with VASP.", "Tm's empty 4f level may really lie below the conduction band, and narrow the gap.", "r²SCAN puts Cu's and Ag's filled d levels too high, so such a compound's gap is typically 0.6 to 1.1 eV too narrow, and can close."], "values": {"mean_charges_e": {"Ag": 0.27, "Tm": 1.93, "Y": 1.98, "Se": -1.11}, "mean_basin_volumes_Å3": {"Ag": 21.1, "Tm": 15.2, "Y": 15.1, "Se": 30.2}}, "structure": {"cell": {"a": 9.537, "b": 9.544, "c": 4.245}, "sites": [["Ag", "4c", 0.25, 0.25, 0], ["Tm", "2a", 0, 0, 0.2154], ["Y", "2b", 0, 0.5, 0.786], ["Se", "4d", 0.2959, 0, 0.2799], ["Se", "4e", 0, 0.1989, 0.7238]], "relaxed_in": "r²SCAN", "starting_structure": "a calculated one from the Open Quantum Materials Database"}, "ground_state": {"method": "r²SCAN", "program": "our DFT code", "energy_above_hull_meV_per_atom": 0, "magnetic_order_without_4f_moments": "none"}, "run_times": {"this_property": ["Our DFT code, r²SCAN single point with Bader charges (8 atoms, 192 k-points): 14 s on 4 vCPUs (AMD EPYC)."]}}